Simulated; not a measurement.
{"formula": "Na2PuSnCl8", "space_group": "P2/m", "property": "magnetic ground state among collinear orders", "method": {"name": "r²SCAN+U (U = 1 eV on Pu)", "program": "dft", "known_error": "Our tests don't give its error for the magnetic order of a compound of Np or Pu, and it can choose the wrong order, or give one to a crystal that really has none."}, "notes": ["The moments are spins alone, and a site's is that within a sphere whose radius is about 0.4 of its atom's shortest bond.", "A label such as Cl2 counts that element's sites, in the structure's order.", "The values with spin–orbit coupling rest on a further run, with no atom moved and the spins started along c. All the others leave it out. A small change in an actinide's spin doesn't show that the coupling matters little.", "The moments on plutonium are the spins alone, without the orbital moment, which opposes the spin and is usually as large or larger. The real moments on plutonium, and their order, may be quite different, or they may vanish. With five 5f electrons plutonium's real moment is about 1 μB at most, and with six it is zero, so a larger spin here doesn't mean a larger real moment."], "caution": "Some of these results are doubtful; see the notes after them.", "structure": {"cell": {"a": 6.25, "b": 8.359, "c": 6.468, "beta": 92.94}, "sites": [["Na", "2i", 0, 0.2519, 0], ["Pu", "1g", 0.5, 0, 0.5], ["Sn", "1h", 0.5, 0.5, 0.5], ["Cl", "2m", 0.2277, 0, 0.1692], ["Cl", "2n", 0.2321, 0.5, 0.1853], ["Cl", "4o", 0.2837, 0.2583, 0.661]], "relaxed_in": "r²SCAN+U (U = 1 eV on Pu)", "starting_structure": "a calculated one from the Alexandria database"}, "values": {"magnetic_order": "antiferromagnetic", "kind_of_order_is_decided_in_this_method": true, "net_moment_μB_per_formula_unit": 0.0, "site_moments_μB": {"Pu": [4.68, -4.68], "Sn": [0.22, -0.22], "Cl2": [0.11, -0.11], "Cl3": [0.07, -0.07]}, "with_spin_orbit": {"sizes_of_spin_moments_μB": {"Pu": 4.5, "Sn": 0.21}}, "without_it_on_the_same_k_points": {"sizes_of_spin_moments_μB": {"Pu": 4.68, "Sn": 0.22}}, "list_of_orders": [{"order": "the ground state's order (spins opposed in all of the Pu–Pu pairs at 6.25 Å, none at 6.47 Å and none at 8.36 Å)", "energy_meV_per_magnetic_atom": -16.8}, {"order": "spins opposed in none of the Pu–Pu pairs at 6.25 Å, all at 6.47 Å and none at 8.36 Å", "energy_meV_per_magnetic_atom": -16.6}, {"order": "spins opposed in all of the Pu–Pu pairs at 6.25 Å, none at 6.47 Å and all at 8.36 Å", "energy_meV_per_magnetic_atom": -4.1}, {"order": "spins opposed in none of the Pu–Pu pairs at 6.25 Å, all at 6.47 Å and all at 8.36 Å", "energy_meV_per_magnetic_atom": -1.1}, {"order": "parallel spins", "energy_meV_per_magnetic_atom": 0}]}, "ground_state": {"method": "r²SCAN+U", "program": "dft", "energy_above_hull_meV_per_atom": 82}, "notes_on_the_results": {"notes": ["By their coarse meshes of k-points, the list's energies can be several meV off.", "Spins are opposed in all of the Pu–Pu pairs at 6.25 Å and in none at 6.47 Å. The spins form alternating (100) layers, 6.2 Å apart. With its spins parallel, the net moment is 4.45 μB per formula unit, which counts the spin outside the spheres too.", "This is the lowest state found from eight collinear starts. The list's distances and energies, per Pu, are from rougher runs with fewer k-points, on the structure relaxed from parallel spins. With the full k-points, and relaxed only where that promised a gain, this state lies 18.3 meV per Pu below parallel spins. Relaxing this order promised next to no gain, so its structure is the one to which the parallel start relaxed. The list leaves out further states, from +0.3 up.", "The electrons with a U may settle in several states, and this is the lowest that a search found in this cell. A run that starts from free atoms' orbitals, with high parallel spins, ends instead in a metal. That lies 4 meV per atom above the lowest state that a search of the orbitals finds, with both on a starting guess that a learned potential had relaxed and DFT hadn't."]}}